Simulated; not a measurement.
{"formula": "PdNpCl6", "space_group": "C2/m", "property": "relaxed structure and formation energy", "method": {"name": "r²SCAN+rVV10", "program": "dft", "known_error": "On compounds of Pa to Cm in our tests, with or without rVV10, it missed over 50 measured formation enthalpies by 0.07 to 0.08 eV per atom and 147 volumes by 2.2% on average."}, "notes": ["The values with spin–orbit coupling rest on a further run, with no atom moved and the spins started along c. All the others leave it out. With Pa to Cm we haven't tested the coupling's effect on the formation energy against measurement, and it can differ much between functionals and between programs.", "The hull is built from a list of measured and predicted phases of these elements, in the same method. Most of those were relaxed by a learned potential and then loosely by DFT, which in a few left the potential's cell as it was.", "In our tests the cohesive energies of 22 transition metals missed by 0.4 eV per atom on average, and a compound carries its elements' errors in proportion.", "In our tests the cohesive energies of Th to Cm missed by up to 1 eV per atom.", "A label such as Cl1 counts that element's sites, in the structure's order.", "Our list of phases has no other structure of this formula, so none was compared.", "A partly filled 5f shell has several states in r²SCAN, and a calculation can end in one that is up to 0.1 eV per atom above the lowest, with another gap and another ranking of the magnetic orders.", "The moments on neptunium are the spins alone, without the orbital moment, which opposes the spin and is usually as large or larger. The real moments on neptunium, and their order, may be quite different, or they may vanish.", "Neptunium has no stable isotope, so this crystal is radioactive.", "Its gap is called direct or indirect in the zone of the magnetic cell, which is twice as large as the crystal's primitive cell and folds its bands. r²SCAN puts the filled 5f levels of neptunium too high and the empty ones too low, so the real gap may be much wider than r²SCAN's, as it was by 1.5 to 2 eV in our tests of three dioxides.", "r²SCAN+rVV10 can choose the wrong magnetic order, or give one to a crystal that really has none."], "values": {"formation_energy_eV_per_atom": -1.595, "energy_above_hull_meV_per_atom": 38, "cohesive_energy_eV_per_atom": 3.75, "band_gap_eV": 1.21, "gap_is_direct": true, "least_direct_gap_eV": 1.21, "density_g_per_cm3": 4.31, "volume_Å3_per_atom": 26.79, "magnetic_order": "antiferromagnetic", "kind_of_order_is_decided_in_this_method": true, "net_moment_μB_per_formula_unit": 0.0, "formation_energy_with_spin_orbit_eV_per_atom": -1.591, "band_gap_with_spin_orbit_eV": 1.13, "dimensions_of_bonding": 1, "is_polar": false, "nearest_neighbours_Å": {"Pd–Cl": 2.34, "Np–Cl": 2.51}, "neighbours": {"Pd": "6 Cl (4 at 2.34 and 2 at 3.10 Å) [PdCl₄ square, angles 86 to 94°]", "Np": "6 Cl (2 at 2.51 and 4 at 2.67 Å) [NpCl₆ octahedron, angles 80 to 100°]", "Cl1": "1 Np at 2.51 Å and 1 Pd at 3.10 Å", "Cl2": "1 Pd at 2.34 Å and 1 Np at 2.67 Å"}, "shortest_distances_of_other_pairs_Å": {"Pd–Np": 3.63}, "lowest_mixture_of_other_formulas": [{"formula": "NpCl4", "space_group": "I4_1/a", "share_of_atoms": 0.625, "formation_energy_eV_per_atom": -2.186, "structure_is_by_analogy": true}, {"formula": "PdCl2", "space_group": "P2_1/c", "share_of_atoms": 0.375, "formation_energy_eV_per_atom": -0.712, "structure_is_from": "the Materials Project"}], "energy_above_that_mixture_meV_per_atom": 38}, "structure": {"cell": {"a": 6.648, "b": 10.507, "c": 7.267, "beta": 122.39}, "sites": [["Pd", "2a", 0, 0, 0], ["Np", "2c", 0, 0, 0.5], ["Cl", "4i", 0.4477, 0, 0.7268], ["Cl", "8j", 0.011, 0.1631, 0.224]], "relaxed_in": "r²SCAN+rVV10", "before_relaxation": {"source": "a calculated one from the Alexandria database", "space_group": "C2/m", "cell": {"a": 7.216, "b": 11.609, "c": 7.154, "beta": 119.18}, "sites": [["Pd", "2a", 0, 0, 0], ["Np", "2c", 0, 0, 0.5], ["Cl", "4i", 0.3956, 0, 0.6988], ["Cl", "8j", 0.0048, 0.1513, 0.2262]]}}, "notes_on_the_results": {"notes": ["DFT reaches this structure both by itself and after a learned potential has taken the relaxation's first steps. No distortion of lower symmetry was looked for, except any that an order of spins or orbitals brings, so the crystal may be unstable against one.", "Through its 6 Cl, Pd shares edges with 2 Np, and corners with 2 Np. Through its 6 Cl, Np shares edges with 2 Pd, and corners with 2 Pd.", "The strongest bonds, judged by their lengths, form chains, and the shortest contact between those is Pd–Cl at 3.10 Å.", "The formation energy is relative to fcc Pd (ferromagnetic in r²SCAN+rVV10, unlike the real metal; the moments lower that metal by about 10 meV per Pd atom), α-Np and Cl₂ molecules.", "The NpCl₄ in the mixture lies 5 meV per atom below a measured form, which is in space group I4_1/amd (COD 4031207)."]}, "run_times": {"relaxation_and_ground_state": ["The learned potential PET-OMat, first guess at the structure, which DFT may not use (8 atoms): 9 s on 4 vCPUs (AMD EPYC).", "r²SCAN+rVV10 single point, 9 runs: from 30 s (8 atoms, 48 k-points, light settings) to 3.0 min (8 atoms, 32 k-points, spin-polarised) on 4 vCPUs (Intel Xeon), summing to 15 min.", "r²SCAN+rVV10 single point, 9 runs (spin-polarised, light settings): from 21 s (8 atoms, 144 k-points) to 81 s (8 atoms, 5×5×5 k-mesh) on 16 vCPUs, summing to 7.9 min.", "r²SCAN+rVV10 relaxation, 7 runs (spin-polarised): from 40 s (8 atoms, 48 k-points, 2 steps) to 3.6 min (8 atoms, 36 k-points, 15 steps) on 16 vCPUs (Intel Xeon), summing to 11 min.", "r²SCAN+rVV10 single point with band energies, 3 runs (16 atoms, spin-polarised): from 81 s (96 k-points, bands at 81 k-points) to 95 s (96 k-points, bands at 46 k-points) on 16 vCPUs (Intel Xeon), summing to 4.3 min.", "r²SCAN+rVV10+SOC single point with band energies (16 atoms, 18 k-points, bands at 13 k-points): 4.8 min on 16 vCPUs (Intel Xeon).", "Together these used 8.6 vCPU-hours."]}}